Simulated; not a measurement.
{"formula": "Lu5Ir3", "space_group": "P6_3/mcm", "property": "orbital make-up of the electronic states", "method": {"name": "r²SCAN, with Löwdin's projections of the states", "program": "our DFT code", "known_error": "In our tests on 61 crystals, our DFT code and VASP agreed within 0.05 eV on a centre and 1 point on a share nine times in ten, but another choice of orbitals often changes a share by 10 to 60% of itself, and typically moves a centre by 0.1 eV, or by 0.3 for an early metal's d and 0.7 for a metal's p."}, "notes": ["Our DFT code projects the states on free atoms' orbitals, made orthogonal by Löwdin's method, and our own script averages over energy, so counts and shares are approximate.", "A shell's centre is the mean energy of the middle 80% of its filled states, over all its element's atoms, and its marks are the means around their 10% and 90% points. Its count includes its share of the bonds, so a formally empty shell has one too.", "Energies are from the Fermi level, and states are counted down to −12 eV, or −17 for Lu 5d. A shell may have gaps between its marks, so its centre is a mean and needn't be a level. Weight in a distant band can pull a mark far out, and the centre too.", "Densities of states are of both spins, and are converged to about 5%, except beside narrow peaks and in dips. Those at the Fermi level are averaged over about 0.1 eV, so beside a steep edge they take in its tail.", "The rest of the states lies in shells that aren't named, such as most elements' outer s, or in no orbital, as between the atoms. Most metals' empty p shells aren't projected on, so their neighbours' counts and shares take in part of that weight.", "The d shell of Lu is wide enough to take in part of the neighbours' states, so its weight in the filled states and at the Fermi level can be too high.", "r²SCAN puts Lu's filled 4f levels too high, so their centre is too shallow.", "These states are calculated without spin–orbit coupling, which would split Ir 5d and Lu 4f.", "The remaining notes are on the crystal's structure and ground state.", "A real form can lie above another if it is made at high pressure or temperature. DFT can also misrank two forms, as r²SCAN puts rutile above anatase, and hcp Co above bcc."], "caution": "The crystal's structure or ground state is in some doubt; see the notes after the results.", "structure": {"cell": {"a": 8.149, "c": 6.002}, "sites": [["Lu", "4d", "1/3", "2/3", 0], ["Lu", "6g", 0.2633, 0, 0.25], ["Ir", "6g", 0.6123, 0, 0.25]], "relaxed_in": "r²SCAN", "starting_structure": "a calculated one from the Materials Project"}, "values": {"filled_shells": {"Lu 5d": {"electrons_per_atom": 2.1, "centre_eV": -2.76, "lower_mark_eV": -4.6, "upper_mark_eV": -0.5}, "Lu 4f": {"electrons_per_atom": 14.0, "centre_eV": -4.84, "lower_mark_eV": -4.9, "upper_mark_eV": -4.7}, "Ir 5d": {"electrons_per_atom": 8.1, "centre_eV": -2.76, "lower_mark_eV": -4.0, "upper_mark_eV": -1.6}}, "states_at_the_fermi_level_per_eV_per_atom": 0.45, "mean_states_per_eV_per_atom_in_ranges_from_the_fermi_level": {"−1.5 to 0 eV": 0.48, "−0.3 to 0 eV": 0.48, "0 to 0.3 eV": 0.57, "0 to 1.5 eV": 0.81}, "shares_at_the_fermi_level_percent": {"Lu 5d": 64, "Ir 5d": 16, "the rest": 20}, "states_at_the_fermi_level_per_eV_per_atom_of_its_element": {"Lu 5d": 0.46, "Lu 4f": 0.003, "Ir 5d": 0.2}}, "ground_state": {"method": "r²SCAN", "program": "our DFT code", "energy_above_hull_meV_per_atom": 39, "magnetic_order": "none"}, "notes_on_the_results": {"notes": ["Within 1.5 eV of the Fermi level the density of states, per eV and atom and averaged over about 0.1 eV, is highest (1.28) at +1.45 eV. Within 1.5 eV of the Fermi level it is lowest (0.26) at −0.60 eV.", "The remaining notes are on the crystal's structure and ground state.", "The crystal lies 39 meV per atom above another structure of this formula, one built by analogy with a form of Tm₅Ir₃, in space group P4/ncc."]}, "run_times": {"this_property": ["Our DFT code, r²SCAN single point with density of states (16 atoms, 150 k-points, 1,100-point k-mesh for the density of states): 54 s on 16 vCPUs (AMD EPYC)."]}}